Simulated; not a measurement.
{"formula": "Rb3HSe2O8", "space_group": "C2/c", "property": "effective masses", "method": {"name": "r²SCAN without spin–orbit coupling or phonons, as the bare bands' conductivity masses, averaged over each edge's carriers at 300 K", "program": "The DFT code and BoltzTraP2 26.3.1", "known_error": "We have no test on bands as narrow as its holes', whose masses depend strongly on the functional, and whose real carriers often hop as small polarons, while in our tests the electrons' masses of 12 semiconductors were 8% off HSE06's."}, "notes": ["A carrier's mass is the harmonic mean over directions.", "The distance to the next band is the least at one k-point, among the states within 0.1 eV of the edge.", "Values are capped at 50 mₑ. A heavier mass is only rough, and the interpolation's noise can make it far too light.", "The remaining notes are on the crystal's structure and ground state.", "The gap in r²SCAN is typically 20 to 30% too narrow, by our tests."], "values": {"electron_mass_mₑ": 0.59, "electron_masses_by_direction_mₑ": {"along b": 0.57, "at 20° from c": 0.59, "at 5° from [101]": 0.6}, "electron_density_of_states_mass_mₑ": 0.58, "effective_density_of_conduction_states_at_300_K_per_cm3": 1.1e+19, "conduction_bottom_at": "Γ", "distance_to_the_next_conduction_band_eV": 0.91, "hole_mass_mₑ": 9.1, "hole_masses_by_direction_mₑ": {"at 2° from c": 5.9, "along b": 7.1, "at 2° from the normal to the bc plane": "over 50"}, "hole_density_of_states_mass_mₑ": 9.3, "effective_density_of_valence_states_at_300_K_per_cm3": 7.1e+20, "valence_top_at": "Γ", "distance_to_the_next_valence_band_eV": 0.0}, "structure": {"cell": {"a": 15.453, "b": 6.104, "c": 10.458, "beta": 102.92}, "sites": [["Rb", "4e", 0, 0.2437, 0.25], ["Rb", "8f", 0.1931, 0.269, 0.6521], ["H", "4a", 0, 0, 0], ["Se", "8f", 0.1168, 0.2232, 0.9637], ["O", "8f", 0.0059, 0.1706, 0.9429], ["O", "8f", 0.1275, 0.4519, 0.8883], ["O", "8f", 0.1555, 0.2396, 0.1225], ["O", "8f", 0.1578, 0.0129, 0.9004]], "relaxed_in": "r²SCAN", "starting_structure": "a calculated one from the Materials Project"}, "ground_state": {"method": "r²SCAN", "program": "dft", "energy_above_hull_meV_per_atom": 0, "magnetic_order": "none"}, "notes_on_the_results": {"notes": ["Holes, whose edge lies at Γ: 5.90 mₑ at 2° from c, 7.07 along b and 58 at 2° from the normal to the bc plane, with a harmonic mean of 9.15. Their density-of-states mass, with all bands and valleys, is 9.30 mₑ. At the edge's own wavevector, the next band lies 0.08 eV lower. Among the states within 0.1 eV of the edge, that vertical distance falls to zero."]}, "run_times": {"this_property": ["r²SCAN single point with band energies, 5 runs (28 atoms, 24 k-points): from 22 s (bands at 144 k-points) to 41 s (bands at 320 k-points) on 16 vCPUs, summing to 2.6 min.", "BoltzTraP2, band interpolation and Boltzmann transport (28 atoms, 11 bands, 328 irreducible k-points): 6 s on 4 vCPUs (AMD EPYC).", "Together these used 42 vCPU-minutes."]}}